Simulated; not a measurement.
{"formula": "YAlO3", "space_group": "Pnma", "property": "the elastic constants, and the bulk, shear and Young's moduli", "method": {"name": "small strains, starting from the crystal as relaxed in BLYP", "program": "our DFT code", "run_in": "BLYP", "as_run": ["Our DFT code strained the relaxed crystal, in BLYP."], "in_general": "The cell is strained slightly along each independent direction, its atoms are relaxed, and the elastic constants are read from the stresses, in the ground state's own method and magnetic order. The moduli are Hill's means for a dense polycrystal at 0 K. They say how a perfect crystal gives at first, and nothing of when it yields or breaks. Our DFT code, VASP or ABINIT gives the forces and stresses, and our own scripts fit the constants to them. Outside our DFT code they also relax the atoms, and they correct VASP's stress for its cutoff."}, "notes": ["Our DFT code strained the relaxed crystal, in BLYP."], "values": {"bulk_modulus_in_GPa": 182, "shear_modulus_in_GPa": 106, "Young's_modulus_in_GPa": 267}, "structure": {"cell": {"a": 5.436, "b": 7.497, "c": 5.254}, "sites": [["Y", "4c", 0.0565, 0.25, 0.4869], ["Al", "4a", 0, 0, 0], ["O", "4c", 0.4743, 0.25, 0.589], ["O", "8d", 0.2044, 0.5468, 0.7045]], "relaxed_in": "BLYP", "starting_structure": "a calculated one from the Materials Project"}, "notes_on_the_results": {"notes": ["Elastic constants in GPa (atoms relaxed under strains of about 1%, x along a and y in the plane of a and b): C₁₁ = 284, C₁₂ = 127, C₁₃ = 106, C₂₂ = 292, C₂₃ = 126, C₃₃ = 343, C₄₄ = 126, C₅₅ = 85.3, C₆₆ = 149.", "A polycrystal, by Hill's mean: bulk modulus 182 GPa, shear modulus 106 GPa, Young's modulus 267 GPa, Poisson's ratio 0.25."]}, "run_times": {"this_calculation": ["Our DFT code, BLYP relaxation in a fixed cell for the elastic constants, 7 runs (20 atoms, 96 k-points): from 4 s (2 steps) to 25 s (4 steps) on 16 vCPUs, summing to 84 s."]}}